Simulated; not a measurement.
{"material": "Tl on In₂AsP(110)", "family": "semiconductors under one contact", "design": {"semiconductor": "In2AsP", "face": "(110)", "contact": "Tl"}, "name": "Tl on In₂AsP(110)", "semiconductor": "In2AsP", "semiconductor_face": "(110)", "contact": "Tl", "contact_structure": "hcp", "contact_space_group": "P6_3/mmc", "spin": "none, so any magnetic order is left out", "terminating_element": null, "segregated_element": null, "method": "Periodic cells of alternating semiconductor and contact, each with two interfaces and its own orientation of the contact, which takes the strain. The learned potential PET-MAD chose each cell's endings and arrangement. Our DFT code then relaxed all but the semiconductor's middle in r²SCAN (PAW, 480 eV). A barrier joins r²SCAN's Fermi level to the bulk's HSE06 band edges through the electrostatic potential in that middle, with spin–orbit coupling in the valence edge. It and the interface energy are means of the cell's two interfaces. The interface energy is against the bulk semiconductor and the strained contact, whose strain energy is the learned potential's, at the chemical potentials given, which are in the middle of any range that is left free, and against the pure element for any added atoms. That with no reservoir has each cell at the potentials that favour it least, of those that the two crystals allow with the difference between the two mixed elements held as given. A relaxation has settled once its forces are under 0.12 eV/Å and the next step promises under 0.03 eV, or once they are under 0.35 eV/Å and two steps have gained under 0.03 eV.", "check_against_measurements": {"summary": "The calculated electron barriers were compared with 84 published values, for cleanly laid metals and a few silicides on 16 semiconductors, and their difference between two semiconductors under one contact was 0.42 eV off (root mean square), or 0.38 eV without two partly finished cases. Diamond, SiC, GaN and ZnO were then set aside, as their barriers had been 0.6 to 1.2 eV off in separate checks of changing the contact, and on the other eleven it was 0.30 eV off, against 0.58 eV for predicting none, with barriers that were 0.16 eV too low on average, and nearly 0.4 eV on ZnS, ZnTe and CdTe. The difference between two contacts on one III–V crystal was worse than predicting none, and so was that between two nitrides or other such compounds on Si or Ge. On Ge, counting a later comparison, six of the seven contacts that were calculated under 0.35 eV measure 0.49 to 0.60. The ordered alloys, InAs, GaSb, AlSb, AlP, BP, BAs, BeTe, CdSe, the polar faces of CdS, compound contacts on any of these but Si and Ge, hole barriers, interface energies and the effect of changing the face are unchecked.", "properties": {"electron barrier": {"bar": "missed, with an error in a change of 0.42 eV, against a bar of 0.40 and 1.50 for predicting no change, once two partly finished cases are counted", "least_change_taken_as_resolved": "0.45 eV"}}, "failed": {"a barrier's change between two contacts on one III–V crystal": "an error in a change of 0.22 eV, against a bar of 0.40 and 0.17 for predicting no change", "a barrier's change between two nitrides or other such compounds on Si or Ge": "an error in a change of 0.36 eV, against a bar of 0.40 and 0.26 for predicting no change"}}, "notes": ["arsenic's chemical potential is against its layers as r²SCAN relaxed them, which lie much further apart than in grey arsenic", "every interface is clean and at 0 K; the search lets the outer 3 to 4 Å of each crystal mix, which for a reactive metal can take up most or all of the contact, as that may be only 11 Å thick", "the search is short and can miss the lowest arrangement, and the barriers have no image lowering or band bending", "the k-mesh is shifted to leave out the zone's centre, so states at a band's very edge aren't sampled; a negative barrier means that the Fermi level lies in the band, and its size is rough", "VASP supplied the band edges' small steps from the k-mesh to the true extrema, and the spin–orbit shift", "the two mixed elements' chemical potentials differ as the energies of formation of InAs and InP do, or as nearly as the contact allows", "In₂AsP is an ordered crystal, which stands for the alloy with equal parts"], "caution": "Some of these results are doubtful; see the notes after them.", "electron_barrier_eV": 0.05, "hole_barrier_eV": 0.7, "hse06_band_gap_eV": 0.75, "interface_energy_J_per_m2": 0.5, "interface_energy_with_no_reservoir_J_per_m2": 0.5, "values_are": "means over the cells", "cells_without_a_result": 0, "barrier_standard_error_eV": 0.08, "barrier_standard_error_is": "from the 0.14 eV by which such a contact's cells usually scatter", "chemical_potentials_against_the_elements_eV": {"In": -0.37, "As": -0.39, "P": -0.37, "Tl": 0.0}, "cells": [{"contact_face": "(0001)", "contact_strains_percent": [-2.0, -3.9], "area_angstrom2": 102.0, "formula": "As28In52P24Tl60", "electron_barrier_eV": 0.03, "hole_barrier_eV": 0.72, "interface_energy_J_per_m2": 0.53, "k_mesh": [4, 2, 1], "largest_force_eV_per_angstrom": 0.04, "relaxation_settled": true, "thickest_mixed_layer_angstrom": 0.0, "contact_atoms": 60, "contact_atoms_over_3.6_angstrom_from_the_semiconductors": 40, "structure_from_the_learned_potential": {"lattice_angstrom": [[0.0, 6.001, 0.0], [-16.992, 0.0, 0.0], [-1.124, -3.225, 45.98]], "species": ["Tl", "Tl", "Tl", "Tl", "Tl", "Tl", "Tl", "Tl", "Tl", "Tl", "Tl", "Tl", "Tl", "Tl", "Tl", "Tl", "Tl", "Tl", "Tl", "Tl", "As", "As", "As", "As", "In", "In", "In", "In", "In", "In", "In", "In", "P", "P", "P", "P", "As", "As", "As", "As", "In", "In", "In", "In", "In", "In", "In", "In", "P", "P", "P", "P", "As", "As", "As", "As", "In", "In", "In", "In", "In", "P", "In", "P", "In", "P", "In", "P", "As", "As", "As", "As", "In", "In", "In", "In", "In", "P", "In", "P", "In", "P", "In", "P", "As", "As", "As", "As", "In", "In", "In", "In", "In", "P", "In", "P", "In", "P", "In", "P", "In", "In", "In", "In", "As", "As", "As", "As", "P", "P", "P", "P", "In", "In", "In", "In", "In", "In", "In", "In", "As", "As", "As", "As", "Tl", "Tl", "Tl", "Tl", "Tl", "Tl", "Tl", "Tl", "Tl", "Tl", "Tl", "Tl", "Tl", "Tl", "Tl", "Tl", "Tl", "Tl", "Tl", "Tl", "Tl", "Tl", "Tl", "Tl", "Tl", "Tl", "Tl", "Tl", "Tl", "Tl", "Tl", "Tl", "Tl", "Tl", "Tl", "Tl", "Tl", "Tl", "Tl", "Tl"], "cartesian_positions_angstrom": [[-6.86, 4.683, -20.242], [-10.241, 4.458, -20.233], [-3.446, 4.52, -20.235], [-13.625, 4.045, -20.204], [-17.03, 4.185, -20.193], [-12.482, 1.052, -18.81], [-2.238, 1.465, -18.765], [-15.889, 1.191, -18.75], [-5.591, 1.578, -18.899], [-9.045, 1.423, -18.834], [-11.758, 4.074, -17.059], [-4.983, 4.438, -17.108], [-1.598, 4.456, -17.124], [-15.206, 4.222, -17.111], [-8.358, 4.323, -17.034], [-3.635, 1.222, -15.7], [-10.312, 0.91, -15.844], [-13.69, 0.978, -15.777], [-6.939, 1.144, -15.961], [-17.122, 1.264, -15.612], [0.031, 4.622, -14.021], [-12.728, 4.609, -14.005], [-4.208, 4.632, -14.001], [-8.486, 4.656, -13.98], [-14.845, 3.019, -13.698], [-2.092, 3.052, -13.657], [-10.579, 3.056, -13.676], [-6.359, 3.087, -13.686], [0.018, 0.012, -11.734], [-12.729, 0.026, -11.736], [-4.236, 0.042, -11.732], [-8.478, 0.067, -11.723], [-14.857, 1.485, -11.65], [-2.098, 1.489, -11.637], [-10.616, 1.504, -11.642], [-6.347, 1.518, -11.655], [-12.735, 4.505, -9.582], [0.012, 4.494, -9.58], [-4.236, 4.508, -9.585], [-8.483, 4.514, -9.586], [-14.855, 2.948, -9.524], [-2.116, 2.954, -9.516], [-10.61, 2.963, -9.518], [-6.361, 2.962, -9.522], [0.005, 0.041, -7.438], [-12.739, 0.044, -7.436], [-4.246, 0.044, -7.436], [-8.491, 0.045, -7.436], [-2.119, 1.488, -7.421], [-14.863, 1.49, -7.424], [-10.614, 1.493, -7.425], [-6.367, 1.494, -7.426], [-12.744, 4.501, -5.309], [-8.496, 4.501, -5.309], [-4.248, 4.501, -5.309], [-16.992, 4.501, -5.309], [-14.868, 2.953, -5.309], [-10.62, 2.953, -5.309], [-6.372, 2.953, -5.309], [-2.124, 2.953, -5.309], [-12.744, 0.047, -3.186], [-14.868, 1.5, -3.186], [-8.496, 0.047, -3.186], [-10.62, 1.5, -3.186], [-4.248, 0.047, -3.186], [-6.372, 1.5, -3.186], [-16.992, 0.047, -3.186], [-2.124, 1.5, -3.186], [-12.744, 4.501, -1.062], [-8.496, 4.501, -1.062], [-4.248, 4.501, -1.062], [-16.992, 4.501, -1.062], [-14.868, 2.953, -1.062], [-10.62, 2.953, -1.062], [-6.372, 2.953, -1.062], [-2.124, 2.953, -1.062], [-12.744, 0.047, 1.062], [-14.868, 1.5, 1.062], [-8.496, 0.047, 1.062], [-10.62, 1.5, 1.062], [-4.248, 0.047, 1.062], [-6.372, 1.5, 1.062], [-16.992, 0.047, 1.062], [-2.124, 1.5, 1.062], [-12.744, 4.501, 3.186], [-8.496, 4.501, 3.186], [-4.248, 4.501, 3.186], [-16.992, 4.501, 3.186], [-14.868, 2.953, 3.186], [-10.62, 2.953, 3.186], [-6.372, 2.953, 3.186], [-2.124, 2.953, 3.186], [-12.744, 0.047, 5.309], [-14.868, 1.5, 5.309], [-8.496, 0.047, 5.309], [-10.62, 1.5, 5.309], [-4.248, 0.047, 5.309], [-6.372, 1.5, 5.309], [-16.992, 0.047, 5.309], [-2.124, 1.5, 5.309], [-6.378, 2.973, 7.399], [-2.124, 2.974, 7.397], [-10.626, 2.962, 7.405], [-14.872, 2.962, 7.404], [-4.251, 4.52, 7.465], [-12.748, 4.508, 7.461], [-8.502, 4.514, 7.462], [-16.99, 4.518, 7.468], [-2.127, 1.518, 9.521], [-6.393, 1.516, 9.524], [-10.638, 1.493, 9.524], [-14.871, 1.492, 9.524], [-4.262, 0.071, 9.599], [-8.508, 0.042, 9.611], [-0.014, 0.042, 9.624], [-12.754, 0.018, 9.62], [-2.149, 3.092, 11.539], [-6.363, 3.074, 11.555], [-10.641, 3.033, 11.563], [-14.877, 3.056, 11.54], [-4.257, 4.676, 11.867], [-8.516, 4.617, 11.873], [-16.993, 4.636, 11.898], [-12.756, 4.636, 11.911], [-12.718, 1.315, 13.508], [-9.261, 1.079, 13.631], [-2.543, 1.036, 13.754], [-16.18, 1.162, 13.65], [-5.915, 0.937, 13.728], [-4.504, 4.062, 14.907], [-11.263, 4.428, 15.026], [-14.631, 4.492, 14.994], [-1.072, 4.314, 14.937], [-7.89, 4.09, 14.94], [-3.81, 1.01, 16.72], [-0.39, 1.413, 16.703], [-7.237, 1.005, 16.721], [-10.619, 1.419, 16.679], [-13.982, 1.593, 16.631], [-12.833, 4.659, 18.089], [-16.229, 4.447, 18.095], [-9.426, 4.356, 18.115], [-6.029, 3.969, 18.093], [-2.63, 4.014, 18.097], [-4.058, 3.935, 21.094], [-1.736, 0.939, 19.721], [-7.465, 4.349, 21.105], [-5.166, 0.953, 19.716], [-10.866, 4.676, 21.128], [-8.584, 1.369, 19.72], [-14.264, 4.419, 21.131], [-11.973, 1.689, 19.708], [-0.656, 3.911, 21.125], [-15.34, 1.425, 19.711], [-3.144, 0.962, 22.733], [-2.045, 3.948, 24.171], [-6.551, 1.363, 22.722], [-5.41, 4.324, 24.096], [-9.949, 1.631, 22.742], [-8.831, 4.56, 24.131], [-13.345, 1.349, 22.745], [-12.259, 4.319, 24.147], [0.258, 0.862, 22.75], [-15.654, 3.845, 24.164]]}, "structure_relaxed_in_r2scan": {"lattice_angstrom": [[0.0, 6.001, 0.0], [-16.992, 0.0, 0.0], [-0.214, -3.59, 45.856]], "species": ["Tl", "Tl", "Tl", "Tl", "Tl", "Tl", "Tl", "Tl", "Tl", "Tl", "Tl", "Tl", "Tl", "Tl", "Tl", "Tl", "Tl", "Tl", "Tl", "Tl", "As", "As", "As", "As", "In", "In", "In", "In", "In", "In", "In", "In", "P", "P", "P", "P", "As", "As", "As", "As", "In", "In", "In", "In", "In", "In", "In", "In", "P", "P", "P", "P", "As", "As", "As", "As", "In", "In", "In", "In", "In", "P", "In", "P", "In", "P", "In", "P", "As", "As", "As", "As", "In", "In", "In", "In", "In", "P", "In", "P", "In", "P", "In", "P", "As", "As", "As", "As", "In", "In", "In", "In", "In", "P", "In", "P", "In", "P", "In", "P", "In", "In", "In", "In", "As", "As", "As", "As", "P", "P", "P", "P", "In", "In", "In", "In", "In", "In", "In", "In", "As", "As", "As", "As", "Tl", "Tl", "Tl", "Tl", "Tl", "Tl", "Tl", "Tl", "Tl", "Tl", "Tl", "Tl", "Tl", "Tl", "Tl", "Tl", "Tl", "Tl", "Tl", "Tl", "Tl", "Tl", "Tl", "Tl", "Tl", "Tl", "Tl", "Tl", "Tl", "Tl", "Tl", "Tl", "Tl", "Tl", "Tl", "Tl", "Tl", "Tl", "Tl", "Tl"], "cartesian_positions_angstrom": [[-6.936, 5.304, -20.034], [-10.325, 4.46, -20.347], [-3.59, 4.453, -20.222], [-13.947, 3.685, -20.378], [-17.143, 4.911, -20.13], [-12.773, 0.525, -19.019], [-2.27, 1.182, -18.583], [-15.967, 1.776, -18.638], [-5.505, 1.971, -18.724], [-9.346, 1.334, -18.893], [-11.764, 3.818, -17.165], [-4.753, 4.69, -17.034], [-1.468, 4.164, -16.978], [-15.126, 4.625, -17.032], [-8.249, 4.045, -17.129], [-3.752, 1.348, -15.43], [-10.229, 0.589, -15.791], [-13.395, 1.165, -15.727], [-6.983, 0.892, -15.896], [-17.027, 1.265, -15.464], [0.061, 4.652, -14.023], [-12.702, 4.622, -14.107], [-4.167, 4.649, -13.984], [-8.43, 4.572, -14.026], [-14.835, 3.01, -13.731], [-2.042, 3.1, -13.572], [-10.571, 2.946, -13.79], [-6.282, 2.99, -13.753], [0.058, 0.04, -11.721], [-12.697, -0.003, -11.796], [-4.232, 0.05, -11.705], [-8.463, 0.01, -11.771], [-14.81, 1.499, -11.642], [-2.08, 1.487, -11.587], [-10.586, 1.484, -11.661], [-6.35, 1.503, -11.645], [-12.712, 4.504, -9.605], [0.039, 4.496, -9.577], [-4.226, 4.496, -9.573], [-8.478, 4.504, -9.595], [-14.824, 2.946, -9.529], [-2.092, 2.963, -9.495], [-10.597, 2.939, -9.55], [-6.36, 2.953, -9.531], [0.022, 0.041, -7.444], [-12.724, 0.033, -7.456], [-4.242, 0.043, -7.442], [-8.489, 0.037, -7.451], [-2.11, 1.484, -7.408], [-14.847, 1.49, -7.418], [-10.607, 1.495, -7.425], [-6.364, 1.493, -7.421], [-12.744, 4.501, -5.309], [-8.496, 4.501, -5.309], [-4.248, 4.501, -5.309], [-16.992, 4.501, -5.309], [-14.868, 2.953, -5.309], [-10.62, 2.953, -5.309], [-6.372, 2.953, -5.309], [-2.124, 2.953, -5.309], [-12.744, 0.047, -3.186], [-14.868, 1.5, -3.186], [-8.496, 0.047, -3.186], [-10.62, 1.5, -3.186], [-4.248, 0.047, -3.186], [-6.372, 1.5, -3.186], [-16.992, 0.047, -3.186], [-2.124, 1.5, -3.186], [-12.744, 4.501, -1.062], [-8.496, 4.501, -1.062], [-4.248, 4.501, -1.062], [-16.992, 4.501, -1.062], [-14.868, 2.953, -1.062], [-10.62, 2.953, -1.062], [-6.372, 2.953, -1.062], [-2.124, 2.953, -1.062], [-12.744, 0.047, 1.062], [-14.868, 1.5, 1.062], [-8.496, 0.047, 1.062], [-10.62, 1.5, 1.062], [-4.248, 0.047, 1.062], [-6.372, 1.5, 1.062], [-16.992, 0.047, 1.062], [-2.124, 1.5, 1.062], [-12.744, 4.501, 3.186], [-8.496, 4.501, 3.186], [-4.248, 4.501, 3.186], [-16.992, 4.501, 3.186], [-14.868, 2.953, 3.186], [-10.62, 2.953, 3.186], [-6.372, 2.953, 3.186], [-2.124, 2.953, 3.186], [-12.744, 0.047, 5.309], [-14.868, 1.5, 5.309], [-8.496, 0.047, 5.309], [-10.62, 1.5, 5.309], [-4.248, 0.047, 5.309], [-6.372, 1.5, 5.309], [-16.992, 0.047, 5.309], [-2.124, 1.5, 5.309], [-6.369, 2.952, 7.428], [-2.128, 2.962, 7.415], [-10.618, 2.959, 7.419], [-14.869, 2.967, 7.408], [-4.25, 4.511, 7.461], [-12.742, 4.509, 7.458], [-8.494, 4.507, 7.458], [-16.994, 4.511, 7.46], [-2.13, 1.493, 9.514], [-6.368, 1.493, 9.541], [-10.614, 1.491, 9.522], [-14.865, 1.504, 9.507], [-4.255, 0.007, 9.642], [-8.485, 0.017, 9.628], [0.0, 0.038, 9.619], [-12.738, 0.033, 9.617], [-2.075, 3.022, 11.579], [-6.373, 2.945, 11.677], [-10.658, 3.006, 11.6], [-14.853, 3.053, 11.562], [-4.218, 4.597, 11.927], [-8.518, 4.583, 11.893], [-16.968, 4.666, 11.936], [-12.752, 4.659, 11.933], [-12.959, 1.279, 13.414], [-9.636, 0.892, 13.711], [-3.104, 0.922, 13.626], [-16.749, 1.317, 13.38], [-6.368, 0.595, 13.697], [-4.805, 3.611, 14.883], [-11.706, 4.336, 14.978], [-15.068, 4.53, 14.844], [-1.398, 4.397, 14.921], [-8.282, 3.95, 14.913], [-3.953, 0.422, 16.761], [-0.604, 1.528, 16.605], [-7.47, 1.082, 16.767], [-10.951, 1.359, 16.811], [-14.275, 1.691, 16.568], [-13.074, 4.872, 18.129], [-16.45, 4.676, 18.14], [-9.633, 4.372, 18.145], [-6.228, 4.178, 18.073], [-2.799, 3.574, 18.1], [-3.944, 4.697, 21.026], [-1.683, 0.655, 19.643], [-7.384, 4.348, 21.084], [-5.102, 1.561, 19.636], [-10.743, 5.288, 21.19], [-8.582, 1.412, 19.761], [-14.154, 4.602, 21.268], [-11.936, 2.194, 19.809], [-0.633, 3.583, 21.074], [-15.258, 1.637, 19.74], [-2.754, 1.657, 22.652], [-1.583, 4.53, 24.242], [-6.159, 1.162, 22.634], [-4.922, 3.954, 24.001], [-9.419, 2.267, 22.809], [-8.12, 4.958, 24.248], [-12.961, 1.467, 22.83], [-11.792, 4.212, 24.103], [0.486, 0.476, 22.57], [-15.43, 3.319, 24.0]]}}, {"contact_face": "(10-11)", "contact_strains_percent": [-3.9, -5.6], "area_angstrom2": 102.0, "formula": "As28In52P24Tl50", "electron_barrier_eV": 0.06, "hole_barrier_eV": 0.7, "interface_energy_J_per_m2": 0.47, "k_mesh": [4, 4, 1], "largest_force_eV_per_angstrom": 0.049, "relaxation_settled": true, "thickest_mixed_layer_angstrom": 0.0, "contact_atoms": 50, "contact_atoms_over_3.6_angstrom_from_the_semiconductors": 30, "structure_from_the_learned_potential": {"lattice_angstrom": [[8.496, 6.001, 0.0], [-8.496, 6.001, 0.0], [0.479, -0.613, 42.647]], "species": ["Tl", "Tl", "Tl", "Tl", "Tl", "Tl", "Tl", "Tl", "Tl", "Tl", "Tl", "Tl", "Tl", "Tl", "Tl", "Tl", "Tl", "Tl", "Tl", "Tl", "As", "As", "As", "As", "In", "In", "In", "In", "In", "In", "In", "In", "P", "P", "P", "P", "As", "As", "As", "As", "In", "In", "In", "In", "In", "In", "In", "In", "P", "P", "P", "P", "As", "As", "As", "As", "In", "In", "In", "In", "In", "P", "In", "P", "In", "P", "In", "P", "As", "As", "As", "As", "In", "In", "In", "In", "In", "P", "In", "P", "In", "P", "In", "P", "As", "As", "As", "As", "In", "In", "In", "In", "In", "P", "In", "P", "In", "P", "In", "P", "In", "In", "In", "In", "As", "As", "As", "As", "P", "P", "P", "P", "In", "In", "In", "In", "In", "In", "In", "In", "As", "As", "As", "As", "Tl", "Tl", "Tl", "Tl", "Tl", "Tl", "Tl", "Tl", "Tl", "Tl", "Tl", "Tl", "Tl", "Tl", "Tl", "Tl", "Tl", "Tl", "Tl", "Tl", "Tl", "Tl", "Tl", "Tl", "Tl", "Tl", "Tl", "Tl", "Tl", "Tl"], "cartesian_positions_angstrom": [[-2.726, 3.339, -20.168], [2.381, 9.398, -20.145], [-1.018, 9.326, -20.103], [0.671, 3.379, -20.088], [4.073, 3.382, -20.05], [4.118, 6.675, -18.762], [0.686, 6.648, -18.733], [7.55, 6.601, -18.749], [-2.732, 6.572, -18.661], [-6.068, 6.613, -18.615], [2.365, 3.993, -17.115], [-2.698, 9.975, -17.138], [-1.057, 3.914, -17.134], [0.708, 9.911, -17.094], [-4.428, 3.894, -17.027], [5.772, 6.997, -15.839], [2.451, 6.987, -15.816], [-0.884, 7.043, -15.77], [0.596, 1.105, -15.697], [-4.339, 7.176, -15.588], [4.261, 4.679, -14.055], [0.028, 4.634, -14.032], [0.009, 10.612, -14.003], [-4.219, 4.61, -13.957], [2.166, 3.048, -13.719], [-2.145, 9.053, -13.712], [-2.081, 3.063, -13.657], [2.138, 9.082, -13.626], [0.026, 0.032, -11.734], [-0.001, 6.03, -11.747], [4.266, 6.025, -11.749], [-4.236, 6.048, -11.706], [2.142, 1.515, -11.658], [-2.115, 7.512, -11.659], [6.394, 7.488, -11.645], [2.136, 7.481, -11.638], [0.005, 4.511, -9.587], [0.016, 10.508, -9.581], [4.261, 4.508, -9.587], [-4.24, 4.499, -9.574], [2.131, 2.965, -9.524], [-2.112, 8.961, -9.524], [-2.112, 2.952, -9.521], [2.131, 8.949, -9.516], [-4.245, 6.047, -7.434], [0.006, 0.046, -7.435], [0.001, 6.045, -7.437], [4.252, 6.043, -7.438], [-6.366, 7.496, -7.428], [-2.12, 7.495, -7.426], [6.376, 7.491, -7.422], [2.128, 7.488, -7.418], [-4.248, 4.501, -5.309], [0.0, 10.502, -5.309], [0.0, 4.501, -5.309], [4.248, 4.501, -5.309], [2.124, 8.954, -5.309], [-2.124, 8.954, -5.309], [-2.124, 2.953, -5.309], [2.124, 2.953, -5.309], [-4.248, 6.048, -3.186], [2.124, 7.501, -3.186], [0.0, 0.047, -3.186], [-2.124, 7.501, -3.186], [0.0, 6.048, -3.186], [-2.124, 1.5, -3.186], [4.248, 6.048, -3.186], [2.124, 1.5, -3.186], [-4.248, 4.501, -1.062], [0.0, 10.502, -1.062], [0.0, 4.501, -1.062], [4.248, 4.501, -1.062], [2.124, 8.954, -1.062], [-2.124, 8.954, -1.062], [-2.124, 2.953, -1.062], [2.124, 2.953, -1.062], [-4.248, 6.048, 1.062], [2.124, 7.501, 1.062], [0.0, 0.047, 1.062], [-2.124, 7.501, 1.062], [0.0, 6.048, 1.062], [-2.124, 1.5, 1.062], [4.248, 6.048, 1.062], [2.124, 1.5, 1.062], [-4.248, 4.501, 3.186], [0.0, 10.502, 3.186], [0.0, 4.501, 3.186], [4.248, 4.501, 3.186], [2.124, 8.954, 3.186], [-2.124, 8.954, 3.186], [-2.124, 2.953, 3.186], [2.124, 2.953, 3.186], [-4.248, 6.048, 5.309], [2.124, 7.501, 5.309], [0.0, 0.047, 5.309], [-2.124, 7.501, 5.309], [0.0, 6.048, 5.309], [-2.124, 1.5, 5.309], [4.248, 6.048, 5.309], [2.124, 1.5, 5.309], [2.121, 2.969, 7.401], [-2.128, 8.969, 7.402], [2.12, 8.97, 7.401], [-2.128, 2.973, 7.397], [4.245, 4.519, 7.466], [-0.003, 10.52, 7.466], [-4.252, 4.52, 7.47], [-0.002, 4.52, 7.469], [2.116, 1.507, 9.525], [2.112, 7.511, 9.523], [-2.134, 7.506, 9.528], [6.365, 7.508, 9.511], [-4.26, 6.045, 9.633], [-0.01, 6.048, 9.63], [4.235, 6.049, 9.62], [-0.009, 0.044, 9.624], [2.104, 3.084, 11.53], [2.125, 9.076, 11.54], [-2.139, 9.102, 11.512], [-2.134, 3.08, 11.523], [4.237, 4.65, 11.89], [-4.258, 4.644, 11.906], [-0.004, 4.646, 11.902], [-0.014, 10.638, 11.893], [4.52, 7.288, 13.506], [-0.477, 1.232, 13.533], [1.158, 7.171, 13.752], [-5.632, 7.184, 13.788], [-2.224, 7.163, 13.814], [6.277, 4.46, 14.918], [2.89, 4.522, 14.99], [1.176, 10.516, 15.011], [-3.922, 4.561, 15.002], [-0.531, 4.526, 14.99], [-2.219, 1.64, 16.571], [1.136, 1.814, 16.658], [2.924, 7.814, 16.658], [-3.935, 7.786, 16.664], [-0.51, 7.776, 16.66], [4.598, 4.977, 17.994], [-0.487, 10.975, 18.02], [1.196, 5.065, 18.067], [-5.598, 5.069, 18.117], [-2.208, 4.926, 18.109], [4.581, 8.225, 19.571], [1.162, 8.282, 19.603], [-0.511, 2.213, 19.583], [2.876, 2.313, 19.627], [-2.237, 8.211, 19.61], [-3.914, 5.52, 21.042], [-7.291, 5.51, 21.004], [-0.517, 5.459, 21.011], [2.895, 5.502, 20.975], [6.297, 5.405, 20.94]]}, "structure_relaxed_in_r2scan": {"lattice_angstrom": [[8.496, 6.001, 0.0], [-8.496, 6.001, 0.0], [0.432, 0.097, 42.475]], "species": ["Tl", "Tl", "Tl", "Tl", "Tl", "Tl", "Tl", "Tl", "Tl", "Tl", "Tl", "Tl", "Tl", "Tl", "Tl", "Tl", "Tl", "Tl", "Tl", "Tl", "As", "As", "As", "As", "In", "In", "In", "In", "In", "In", "In", "In", "P", "P", "P", "P", "As", "As", "As", "As", "In", "In", "In", "In", "In", "In", "In", "In", "P", "P", "P", "P", "As", "As", "As", "As", "In", "In", "In", "In", "In", "P", "In", "P", "In", "P", "In", "P", "As", "As", "As", "As", "In", "In", "In", "In", "In", "P", "In", "P", "In", "P", "In", "P", "As", "As", "As", "As", "In", "In", "In", "In", "In", "P", "In", "P", "In", "P", "In", "P", "In", "In", "In", "In", "As", "As", "As", "As", "P", "P", "P", "P", "In", "In", "In", "In", "In", "In", "In", "In", "As", "As", "As", "As", "Tl", "Tl", "Tl", "Tl", "Tl", "Tl", "Tl", "Tl", "Tl", "Tl", "Tl", "Tl", "Tl", "Tl", "Tl", "Tl", "Tl", "Tl", "Tl", "Tl", "Tl", "Tl", "Tl", "Tl", "Tl", "Tl", "Tl", "Tl", "Tl", "Tl"], "cartesian_positions_angstrom": [[-2.685, 3.107, -20.148], [2.372, 9.179, -20.095], [-1.0, 9.204, -20.065], [0.722, 3.205, -20.006], [4.094, 3.202, -20.012], [4.105, 6.589, -18.813], [0.692, 6.651, -18.684], [7.54, 6.579, -18.733], [-2.723, 6.598, -18.609], [-6.089, 6.614, -18.586], [2.424, 3.956, -17.136], [-2.677, 9.952, -17.191], [-1.001, 3.998, -17.119], [0.715, 9.994, -17.054], [-4.406, 3.995, -17.019], [5.693, 7.006, -15.874], [2.446, 6.951, -15.839], [-0.84, 7.1, -15.73], [0.527, 1.124, -15.685], [-4.354, 7.197, -15.562], [4.239, 4.733, -14.091], [0.025, 4.676, -14.043], [-0.03, 10.65, -14.0], [-4.241, 4.626, -13.959], [2.159, 3.03, -13.769], [-2.187, 9.061, -13.728], [-2.079, 3.086, -13.687], [2.1, 9.1, -13.663], [0.015, 0.059, -11.738], [-0.016, 6.053, -11.76], [4.25, 6.047, -11.774], [-4.253, 6.072, -11.717], [2.125, 1.545, -11.648], [-2.131, 7.537, -11.646], [6.377, 7.516, -11.654], [2.119, 7.508, -11.648], [-0.006, 4.528, -9.595], [0.004, 10.525, -9.586], [4.248, 4.533, -9.599], [-4.25, 4.517, -9.582], [2.123, 2.982, -9.529], [-2.126, 8.98, -9.528], [-2.122, 2.968, -9.536], [2.122, 8.964, -9.533], [-4.249, 6.05, -7.441], [0.003, 0.05, -7.442], [-0.004, 6.048, -7.445], [4.249, 6.048, -7.446], [-6.371, 7.507, -7.425], [-2.126, 7.505, -7.425], [6.373, 7.503, -7.427], [2.123, 7.5, -7.424], [-4.248, 4.501, -5.309], [0.0, 10.502, -5.309], [0.0, 4.501, -5.309], [4.248, 4.501, -5.309], [2.124, 8.954, -5.309], [-2.124, 8.954, -5.309], [-2.124, 2.953, -5.309], [2.124, 2.953, -5.309], [-4.248, 6.048, -3.186], [2.124, 7.501, -3.186], [0.0, 0.047, -3.186], [-2.124, 7.501, -3.186], [0.0, 6.048, -3.186], [-2.124, 1.5, -3.186], [4.248, 6.048, -3.186], [2.124, 1.5, -3.186], [-4.248, 4.501, -1.062], [0.0, 10.502, -1.062], [0.0, 4.501, -1.062], [4.248, 4.501, -1.062], [2.124, 8.954, -1.062], [-2.124, 8.954, -1.062], [-2.124, 2.953, -1.062], [2.124, 2.953, -1.062], [-4.248, 6.048, 1.062], [2.124, 7.501, 1.062], [0.0, 0.047, 1.062], [-2.124, 7.501, 1.062], [0.0, 6.048, 1.062], [-2.124, 1.5, 1.062], [4.248, 6.048, 1.062], [2.124, 1.5, 1.062], [-4.248, 4.501, 3.186], [0.0, 10.502, 3.186], [0.0, 4.501, 3.186], [4.248, 4.501, 3.186], [2.124, 8.954, 3.186], [-2.124, 8.954, 3.186], [-2.124, 2.953, 3.186], [2.124, 2.953, 3.186], [-4.248, 6.048, 5.309], [2.124, 7.501, 5.309], [0.0, 0.047, 5.309], [-2.124, 7.501, 5.309], [0.0, 6.048, 5.309], [-2.124, 1.5, 5.309], [4.248, 6.048, 5.309], [2.124, 1.5, 5.309], [2.122, 2.961, 7.42], [-2.122, 8.959, 7.423], [2.124, 8.961, 7.42], [-2.122, 2.964, 7.415], [4.248, 4.509, 7.454], [0.001, 10.512, 7.457], [-4.248, 4.514, 7.46], [0.001, 4.518, 7.465], [2.128, 1.504, 9.535], [2.121, 7.499, 9.534], [-2.122, 7.5, 9.54], [6.376, 7.486, 9.514], [-4.244, 6.032, 9.626], [-0.003, 6.026, 9.642], [4.242, 6.019, 9.622], [0.014, 0.017, 9.63], [2.1, 3.033, 11.604], [2.16, 9.046, 11.587], [-2.12, 9.034, 11.606], [-2.12, 3.066, 11.533], [4.244, 4.618, 11.893], [-4.24, 4.653, 11.918], [0.001, 4.648, 11.942], [0.008, 10.617, 11.904], [4.505, 7.183, 13.41], [-0.361, 1.168, 13.45], [1.091, 7.081, 13.711], [-5.524, 6.993, 13.715], [-2.222, 6.802, 13.686], [6.273, 4.273, 14.834], [2.806, 4.442, 15.015], [1.219, 10.464, 15.117], [-3.915, 4.322, 15.187], [-0.596, 4.333, 15.179], [-2.231, 1.368, 16.487], [1.17, 1.64, 16.682], [2.878, 7.595, 16.607], [-3.948, 7.64, 16.614], [-0.562, 7.634, 16.627], [4.539, 4.874, 17.942], [-0.493, 10.906, 17.979], [1.122, 5.055, 18.07], [-5.564, 5.071, 18.17], [-2.249, 5.023, 18.238], [4.605, 8.36, 19.436], [1.212, 8.42, 19.497], [-0.53, 2.383, 19.482], [2.894, 2.445, 19.627], [-2.214, 8.326, 19.623], [-3.961, 5.82, 21.085], [-7.348, 5.865, 20.912], [-0.521, 5.823, 21.026], [2.861, 5.816, 20.811], [6.256, 5.731, 20.767]]}}, {"contact_face": "(10-10)", "contact_strains_percent": [4.0, -6.6], "area_angstrom2": 76.5, "formula": "As21In39P18Tl31", "electron_barrier_eV": 0.06, "hole_barrier_eV": 0.69, "interface_energy_J_per_m2": 0.51, "k_mesh": [4, 4, 1], "largest_force_eV_per_angstrom": 0.05, "relaxation_settled": true, "thickest_mixed_layer_angstrom": 0.0, "contact_atoms": 31, "contact_atoms_over_3.6_angstrom_from_the_semiconductors": 18, "structure_from_the_learned_potential": {"lattice_angstrom": [[4.248, 6.001, 0.0], [-8.496, 6.001, 0.0], [1.228, 3.367, 40.307]], "species": ["Tl", "Tl", "Tl", "Tl", "Tl", "Tl", "Tl", "Tl", "Tl", "Tl", "Tl", "As", "As", "As", "In", "In", "In", "In", "In", "In", "P", "P", "P", "As", "As", "As", "In", "In", "In", "In", "In", "In", "P", "P", "P", "As", "As", "As", "In", "In", "In", "In", "P", "In", "P", "In", "P", "As", "As", "As", "In", "In", "In", "In", "P", "In", "P", "In", "P", "As", "As", "As", "In", "In", "In", "In", "P", "In", "P", "In", "P", "In", "In", "In", "As", "As", "As", "P", "P", "P", "In", "In", "In", "In", "In", "In", "As", "As", "As", "Tl", "Tl", "Tl", "Tl", "Tl", "Tl", "Tl", "Tl", "Tl", "Tl", "Tl", "Tl", "Tl", "Tl", "Tl", "Tl", "Tl", "Tl", "Tl", "Tl"], "cartesian_positions_angstrom": [[1.943, 5.457, -19.505], [-0.798, 6.986, -18.75], [-4.162, 6.477, -18.375], [0.416, 0.751, -18.185], [-6.296, 3.805, -17.189], [-5.216, 9.375, -17.024], [0.084, 4.067, -16.965], [-3.119, 3.336, -16.966], [-2.16, 6.486, -15.656], [2.32, 6.423, -15.735], [-6.26, 6.559, -15.435], [0.023, 4.611, -13.964], [-4.238, 4.67, -14.013], [-4.215, 10.646, -14.003], [-2.112, 2.983, -13.815], [-2.09, 8.99, -13.814], [2.158, 3.057, -13.627], [0.006, 6.059, -11.712], [-4.213, 6.03, -11.716], [0.0, 0.038, -11.722], [-2.118, 1.515, -11.689], [-2.11, 7.525, -11.678], [-6.349, 7.483, -11.612], [0.007, 4.507, -9.581], [-4.232, 4.5, -9.576], [-4.239, 10.508, -9.578], [-2.113, 2.948, -9.541], [-2.114, 8.959, -9.536], [-6.363, 8.962, -9.503], [0.002, 6.048, -7.434], [-4.239, 6.046, -7.434], [0.001, 0.046, -7.433], [2.127, 7.495, -7.431], [-2.118, 7.498, -7.431], [-6.367, 7.488, -7.417], [-4.248, 4.501, -5.309], [-4.248, 10.502, -5.309], [0.0, 4.501, -5.309], [-2.124, 8.954, -5.309], [-6.372, 8.954, -5.309], [-2.124, 2.953, -5.309], [-4.248, 6.048, -3.186], [-2.124, 7.501, -3.186], [0.0, 0.047, -3.186], [-6.372, 7.501, -3.186], [0.0, 6.048, -3.186], [-2.124, 1.5, -3.186], [-4.248, 4.501, -1.062], [-4.248, 10.502, -1.062], [0.0, 4.501, -1.062], [-2.124, 8.954, -1.062], [-6.372, 8.954, -1.062], [-2.124, 2.953, -1.062], [-4.248, 6.048, 1.062], [-2.124, 7.501, 1.062], [0.0, 0.047, 1.062], [-6.372, 7.501, 1.062], [0.0, 6.048, 1.062], [-2.124, 1.5, 1.062], [-4.248, 4.501, 3.186], [-4.248, 10.502, 3.186], [0.0, 4.501, 3.186], [-2.124, 8.954, 3.186], [-6.372, 8.954, 3.186], [-2.124, 2.953, 3.186], [-4.248, 6.048, 5.309], [-2.124, 7.501, 5.309], [0.0, 0.047, 5.309], [-6.372, 7.501, 5.309], [0.0, 6.048, 5.309], [-2.124, 1.5, 5.309], [-2.122, 8.973, 7.402], [-6.367, 8.953, 7.419], [-2.137, 2.97, 7.396], [-4.248, 10.512, 7.457], [-4.251, 4.528, 7.478], [0.001, 4.494, 7.443], [2.108, 7.487, 9.5], [-2.126, 7.516, 9.526], [-6.372, 7.513, 9.57], [0.004, 0.041, 9.598], [-4.248, 6.047, 9.643], [-0.024, 6.031, 9.572], [2.104, 3.096, 11.578], [-2.186, 3.046, 11.521], [-2.078, 8.997, 11.619], [-4.246, 4.658, 11.927], [-4.229, 10.612, 11.851], [-0.049, 4.613, 11.829], [-0.56, 1.141, 13.373], [0.101, 7.098, 13.382], [-3.292, 6.964, 13.745], [-6.177, 8.218, 14.493], [-2.868, 10.602, 14.739], [-0.749, 4.074, 15.117], [2.12, 5.397, 15.527], [-4.866, 6.436, 16.847], [-3.902, 3.812, 15.164], [-1.468, 7.254, 16.61], [-4.396, 9.509, 17.441], [0.402, 1.162, 17.034], [0.907, 4.154, 18.369], [-3.375, 7.368, 19.916], [-2.717, 1.633, 17.832], [-5.675, 3.989, 18.806], [-2.333, 4.698, 18.364], [-6.52, 7.336, 20.039], [-0.211, 6.662, 20.384], [-5.012, 11.556, 19.935]]}, "structure_relaxed_in_r2scan": {"lattice_angstrom": [[4.248, 6.001, 0.0], [-8.496, 6.001, 0.0], [0.998, 3.336, 40.441]], "species": ["Tl", "Tl", "Tl", "Tl", "Tl", "Tl", "Tl", "Tl", "Tl", "Tl", "Tl", "As", "As", "As", "In", "In", "In", "In", "In", "In", "P", "P", "P", "As", "As", "As", "In", "In", "In", "In", "In", "In", "P", "P", "P", "As", "As", "As", "In", "In", "In", "In", "P", "In", "P", "In", "P", "As", "As", "As", "In", "In", "In", "In", "P", "In", "P", "In", "P", "As", "As", "As", "In", "In", "In", "In", "P", "In", "P", "In", "P", "In", "In", "In", "As", "As", "As", "P", "P", "P", "In", "In", "In", "In", "In", "In", "As", "As", "As", "Tl", "Tl", "Tl", "Tl", "Tl", "Tl", "Tl", "Tl", "Tl", "Tl", "Tl", "Tl", "Tl", "Tl", "Tl", "Tl", "Tl", "Tl", "Tl", "Tl"], "cartesian_positions_angstrom": [[1.943, 5.45, -19.49], [-0.706, 6.947, -18.679], [-4.124, 6.532, -18.28], [0.447, 0.686, -18.357], [-6.332, 3.792, -17.434], [-5.201, 9.47, -17.044], [0.075, 3.903, -16.916], [-3.2, 3.461, -16.921], [-2.072, 6.482, -15.598], [2.307, 6.449, -15.765], [-6.401, 6.496, -15.565], [-0.008, 4.624, -13.962], [-4.252, 4.683, -14.03], [-4.242, 10.62, -14.017], [-2.147, 3.006, -13.762], [-2.104, 8.993, -13.779], [2.122, 3.001, -13.702], [-0.006, 6.055, -11.706], [-4.228, 6.042, -11.739], [-0.0, 0.012, -11.74], [-2.119, 1.499, -11.668], [-2.116, 7.53, -11.639], [-6.374, 7.491, -11.623], [0.004, 4.504, -9.574], [-4.239, 4.514, -9.582], [-4.249, 10.508, -9.573], [-2.122, 2.956, -9.544], [-2.117, 8.968, -9.523], [-6.369, 8.954, -9.519], [0.001, 6.044, -7.44], [-4.241, 6.042, -7.442], [-0.001, 0.044, -7.44], [2.125, 7.5, -7.428], [-2.12, 7.5, -7.418], [-6.369, 7.492, -7.414], [-4.248, 4.501, -5.309], [-4.248, 10.502, -5.309], [0.0, 4.501, -5.309], [-2.124, 8.954, -5.309], [-6.372, 8.954, -5.309], [-2.124, 2.953, -5.309], [-4.248, 6.048, -3.186], [-2.124, 7.501, -3.186], [0.0, 0.047, -3.186], [-6.372, 7.501, -3.186], [0.0, 6.048, -3.186], [-2.124, 1.5, -3.186], [-4.248, 4.501, -1.062], [-4.248, 10.502, -1.062], [0.0, 4.501, -1.062], [-2.124, 8.954, -1.062], [-6.372, 8.954, -1.062], [-2.124, 2.953, -1.062], [-4.248, 6.048, 1.062], [-2.124, 7.501, 1.062], [0.0, 0.047, 1.062], [-6.372, 7.501, 1.062], [0.0, 6.048, 1.062], [-2.124, 1.5, 1.062], [-4.248, 4.501, 3.186], [-4.248, 10.502, 3.186], [0.0, 4.501, 3.186], [-2.124, 8.954, 3.186], [-6.372, 8.954, 3.186], [-2.124, 2.953, 3.186], [-4.248, 6.048, 5.309], [-2.124, 7.501, 5.309], [0.0, 0.047, 5.309], [-6.372, 7.501, 5.309], [0.0, 6.048, 5.309], [-2.124, 1.5, 5.309], [-2.123, 8.965, 7.411], [-6.362, 8.952, 7.428], [-2.134, 2.962, 7.404], [-4.244, 10.513, 7.449], [-4.25, 4.519, 7.458], [0.003, 4.492, 7.436], [2.124, 7.474, 9.486], [-2.115, 7.497, 9.51], [-6.356, 7.506, 9.557], [0.022, 0.028, 9.607], [-4.239, 6.029, 9.628], [-0.008, 6.018, 9.58], [2.113, 3.061, 11.606], [-2.178, 3.053, 11.502], [-2.1, 8.955, 11.622], [-4.264, 4.625, 11.894], [-4.221, 10.597, 11.855], [-0.038, 4.609, 11.851], [-0.303, 1.239, 13.275], [0.228, 7.089, 13.368], [-3.152, 6.881, 13.72], [-5.947, 8.269, 14.557], [-2.9, 10.513, 14.74], [-0.676, 4.086, 15.183], [2.151, 5.58, 15.543], [-4.816, 6.397, 16.97], [-3.857, 3.921, 15.085], [-1.381, 7.311, 16.616], [-4.517, 9.564, 17.415], [0.479, 1.164, 16.866], [0.753, 4.28, 18.401], [-3.535, 7.451, 19.949], [-2.585, 1.563, 18.044], [-5.818, 4.019, 18.996], [-2.426, 4.734, 18.56], [-6.719, 7.369, 19.915], [-0.35, 6.793, 20.533], [-5.074, 11.453, 20.025]]}}], "notes_on_the_results": {"notes": ["at electron barriers under 0.10 eV the Fermi level is inside r²SCAN's own conduction band, whose electrons may hold the barrier up", "in cells 1 and 3 the thin contact has sheared, changed its structure or lost its order, as most atoms in its middle have left its crystal's sites, and the interface energy includes what that gained"]}, "run_times": ["structure search with the learned potential PET-MAD, 3 runs (109 to 164 atoms): 627 to 671 s each on 16 vCPUs (AMD EPYC).", "r²SCAN relaxation in our DFT code (164 atoms): 572 s on 60 vCPUs (AMD EPYC).", "r²SCAN single point in our DFT code (164 atoms): 281 s on 60 vCPUs (AMD EPYC).", "r²SCAN relaxation in our DFT code, 2 runs (109 to 154 atoms): 276 to 672 s each on 16 vCPUs (AMD EPYC, Intel Xeon).", "r²SCAN single point in our DFT code (154 atoms): 369 s on 60 vCPUs (AMD EPYC).", "r²SCAN single point in our DFT code (109 atoms): 345 s on 16 vCPUs (AMD EPYC)."]}